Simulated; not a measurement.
{"material": "A free film of polar orthorhombic (Pca2₁) ZrO2 with (101) faces, 8 layers of cations thick, at its crystal's own lattice, with 1 × (OH⁻ added on the polarisation's positive face and H⁺ added on its negative one) in the cell", "series": ["A free film of a compound in the phase polar orthorhombic (Pca2₁) with (101) faces, 8 layers of cations thick, at its crystal's own lattice, with 1 × (OH⁻ added on the polarisation's positive face and H⁺ added on its negative one) in the cell. What changes is the compound.", "A free film of polar orthorhombic (Pca2₁) ZrO2 with (101) faces, 8 layers of cations thick, at its crystal's own lattice. What changes is what cancels the polarisation's bound charge.", "A free film of polar orthorhombic (Pca2₁) ZrO2 with (101) faces, at its crystal's own lattice, with 1 × (OH⁻ added on the polarisation's positive face and H⁺ added on its negative one) in the cell. What changes is the thickness.", "A free film of polar orthorhombic (Pca2₁) ZrO2 with (101) faces, 8 layers of cations thick, with 1 × (OH⁻ added on the polarisation's positive face and H⁺ added on its negative one) in the cell. What changes is the strain.", "A free film of polar orthorhombic (Pca2₁) ZrO2 with (101) faces, 8 layers of cations thick, at its crystal's own lattice, with n × (OH⁻ added on the polarisation's positive face and H⁺ added on its negative one) in the cell. What changes is the number n."], "method": "Plane-wave PAW DFT in VASP 6.6.1, with static nuclei and a 600 eV cutoff, on a neutral periodic film of Zr16O33H2 with 14 Å of vacuum and a dipole correction. It was cut from the crystal's r²SCAN+rVV10 structure (indexed on a cell of 5.273, 5.062 and 5.085 Å at 90.0°, 90.0° and 90.0°), with a face of 5.062 × 7.325 Å at 90.0°. Energies are on a 2×1 k-mesh that is shifted off Γ. Levels are on a 2×2 one with Γ, which can miss a band's edge, and so are HSE06's energies, as differences from r²SCAN+rVV10's. One-shot HSE06 is HSE06's energy and levels on r²SCAN+rVV10's orbitals, without self-consistency. There is no vibrational energy, substrate or electrode. The learned potential PET-MAD, with an electrostatic term of ours, relaxed 1185 arrangements of a face on 2 cuts of the crystal, with the inside held, and then 62 whole films. It also relaxed 1 start made from the forms that like films take at another thickness or strain, in a smaller cell or in a like compound. With steps from PET-MAD, r²SCAN+rVV10 relaxed 2 structures, and this is the lowest that keeps the phase. The others ended +0.18 eV from it. No larger cell was searched, and no other phase unless this film or a like one fell into it. Every atom was free, with no symmetry. The other functionals' values are single points on that structure and on its crystal's. By our own marks, a film keeps its phase if at most a twentieth of its middle layers' bonds break, as few are new, and as vectors they lie within 0.35 Å of the crystal's on average. A bond that moves by over 1.2 Å counts as broken.", "known_errors": ["We have no measured energy for this sort of ending.", "The crystals' ionisation energies in HSE06, one-shot or self-consistent, against 9 from photoemission on oxides and GaN: 7% off on average (our mark is 10%), and 3 are too large in size; the changes between them are 71% off (mark 50%), and 24 of 27 go the right way. This missed our marks.", "A search with twice the effort, from another seed, found a lower form, by over 0.02 J/m², in 3 of 34 films with an ending or moved ions that keep their phase. The largest gain was 0.09 J/m², or 8% of their mean surface energy.", "The records give the forms so found, but a film with no such start may have missed as much.", "With hydrogen on the faces, the levels depend on which of several nearly tied arrangements is lowest. In 33 of our first 94 watered films with several forms, those within 0.1 eV of each other differed by over 0.5 eV in the vacuum's step, and by up to 1.9 eV, or 30% of an ionisation energy.", "In PBEsol, Quantum ESPRESSO's energies for each area differ from VASP's by 1.1% on average, in 82 of our bare films.", "On average over the 319 of our bare ZrO2 films that had both, one-shot HSE06 differs from self-consistent HSE06 by 0.2% in the energy for each area, +0.05 eV (+0.6%) in the ionisation energy and +0.12 eV (+2.4%) in the gap."], "doubts": ["Some of these results are doubtful; see the notes after them."], "thickness_at_the_crystal's_density_nm": 1.46, "r²SCAN+rVV10_phase": "Of the 81 bonds that its middle has as cut, it has broken 0, and it has made 0 new. As vectors they lie 0.11 Å from the crystal's. The coordination there is 6.8. So it keeps its phase.", "energies": {"about": "The film's energy over that of its crystal and the gases, for the area of its two faces, so it's their mean. The cell takes up 1 H2O, as free molecules at 0 K.", "surface_energy_J_per_m2": {"r²SCAN+rVV10": 1.398, "r²SCAN": 1.201, "PBEsol": 1.144, "LDA": 1.307, "one-shot HSE06": 1.155, "HSE06": 1.154, "spread_as_percent_of_the_main_value": 18}, "the_compound's_usual_phase": "monoclinic (P2₁/c)", "the_film's_energy_over_that_phase's_crystal_and_the_gases_meV_per_cation": {"r²SCAN+rVV10": 439.1, "r²SCAN": 397.3, "PBEsol": 383.1, "LDA": 418.2, "one-shot HSE06": 396.5, "HSE06": 396.5}, "its_own_crystal's_part_of_that_meV_per_cation": {"r²SCAN+rVV10": 34.8, "r²SCAN": 50.0, "PBEsol": 52.3, "LDA": 40.1, "one-shot HSE06": 62.4, "HSE06": 62.7}, "energy_of_the_change_from_the_bare_film_eV": {"for": "each pair of charges", "r²SCAN+rVV10": -3.451, "r²SCAN": -3.243, "PBEsol": -2.963, "LDA": -3.314, "one-shot HSE06": -2.894, "HSE06": -2.89, "methods_agree_on_the_sign": "yes"}}, "r²SCAN+rVV10_stress": {"about": "The film's stress beyond its crystal's, as the mean of its two faces. It's positive where a face would shrink, and x is along the cell's first axis.", "surface_stress_N_per_m": {"xx": 0.62, "yy": 5.14, "xy": -1.34}}, "r²SCAN+rVV10_polarisation": {"the_crystal's_bound_charge_by_formal_charges": "0.91 e on each face of the cell (39 μC/cm²), positive on the bottom", "opposite_charge_of_the_moved_ions_e": 1, "cations'_mean_shift_against_the_anions_along_x_y_and_the_normal_A": {"in_the_crystal": [0.0, -0.201, -0.208], "in_the_film's_middle": [0.004, -0.227, -0.237]}, "about_that_shift": "The film's is the crystal's, plus the mean change in each middle cation's offset from the centre of the 8 anions that are its nearest in the unstrained crystal.", "that_shift_in_the_middle_along_the_crystal's_as_percent_of_it": 113}, "levels_eV": {"the_top's_vacuum_over_the_bottom's": {"r²SCAN+rVV10": -0.05, "r²SCAN": -0.06, "PBEsol": -0.02, "LDA": 0.0, "HSE06": -0.12}, "about_the_edges": "Against the vacuum beside each face. The film's own edges are its last filled and first empty levels, wherever in the film they lie. The crystal's edges are those of the bulk, placed by the mean potential at the middle layers' cations, so they leave out surface states and confinement.", "the_film's_own_edges": {"r²SCAN+rVV10": {"top": {"ionisation_energy": 6.13, "electron_affinity": 2.02}, "bottom": {"ionisation_energy": 6.18, "electron_affinity": 2.08}, "gap": 4.11}, "one-shot HSE06": {"top": {"ionisation_energy": 6.88, "electron_affinity": 1.59}, "bottom": {"ionisation_energy": 6.94, "electron_affinity": 1.64}, "gap": 5.3}, "HSE06": {"top": {"ionisation_energy": 6.79, "electron_affinity": 1.62}, "bottom": {"ionisation_energy": 6.91, "electron_affinity": 1.74}, "gap": 5.17}}, "the_crystal's_edges": {"r²SCAN+rVV10": {"top": {"ionisation_energy": 6.19, "electron_affinity": 1.8}, "bottom": {"ionisation_energy": 6.24, "electron_affinity": 1.86}, "gap": 4.38}, "one-shot HSE06": {"top": {"ionisation_energy": 6.93, "electron_affinity": 1.33}, "bottom": {"ionisation_energy": 6.98, "electron_affinity": 1.38}, "gap": 5.6}, "HSE06": {"top": {"ionisation_energy": 6.82, "electron_affinity": 1.31}, "bottom": {"ionisation_energy": 6.94, "electron_affinity": 1.43}, "gap": 5.5}}, "change_in_the_crystal's_ionisation_energy_from_the_bare_film_as_the_faces'_mean": {"r²SCAN+rVV10": -0.58, "one-shot HSE06": -0.57, "HSE06": -0.61, "methods_agree_on_the_sign": "yes"}}, "r²SCAN+rVV10_structure": {"about": "Coordinations are Hoppe's effective ones, with their weighted bond lengths. An anion's charge is Bader's, with its hydrogens'. A face's anions are those down to 1.2 Å under its outer layer of cations.", "space_group_within_0.05_A": "P1", "its_cut_leaves_two_like_faces": false, "the_crystal": {"coordination": 6.8, "bond_A": 2.148, "bader_charge_e": 2.68, "anions": ["4 O on 3 cations at 2.12 Å, -1.33 e", "4 O on 4 cations at 2.19 Å, -1.35 e"]}, "layers_of_cations_from_the_top": {"coordination": [5.0, 6.4, 6.8, 6.7, 6.7, 6.8, 6.7, 5.2], "bond_A": [2.078, 2.141, 2.148, 2.15, 2.15, 2.16, 2.175, 2.085], "bader_charge_e": [2.61, 2.68, 2.68, 2.68, 2.68, 2.68, 2.66, 2.62]}, "spacings_between_them_A": [1.639, 1.923, 1.798, 1.837, 1.832, 1.848, 1.66], "their_changes_from_the_crystal's_percent": [-10.4, 5.1, -1.8, 0.4, 0.1, 1.0, -9.3], "each_face's_anions_and_any_foreign_ones_inside": {"top": ["1 O on 2 cations at 1.98 Å, -1.25 e", "3 O on 3 cations at 2.16 Å, -1.32 e", "1 OH on 2 cations at 2.24 Å, -0.72 e"], "bottom": ["1 O on 2 cations at 2.03 Å, -1.28 e", "3 O on 3 cations at 2.18 Å, -1.33 e", "1 OH on 2 cations at 2.23 Å, -0.71 e"]}, "cell_A": [[5.062, 0.0, 0.0], [0.0, 7.325, 0.0], [0.0, 0.0, 29.0]], "fractional_positions": {"H": "0.0895 0.9699 0.7587; 0.8049 0.2061 0.2413", "O": "0.8982 0.9717 0.7568; 0.5665 0.4702 0.7282; 0.0625 0.6007 0.7209; 0.4644 0.9948 0.7196; 0.0606 0.2239 0.6901; 0.4571 0.7284 0.6615; 0.9222 0.8538 0.6596; 0.5259 0.2498 0.6569; 0.9286 0.4884 0.6263; 0.5379 0.9882 0.5988; 0.0686 0.1130 0.5965; 0.4631 0.5067 0.5938; 0.0696 0.7491 0.5636; 0.4573 0.2470 0.5351; 0.9230 0.3744 0.5328; 0.5341 0.7650 0.5313; 0.9158 0.0108 0.5023; 0.5390 0.5042 0.4720; 0.0760 0.6396 0.4710; 0.4534 0.0250 0.4676; 0.0858 0.2691 0.4403; 0.9129 0.9125 0.4103; 0.4583 0.7708 0.4097; 0.5464 0.2787 0.4015; 0.9115 0.5394 0.3816; 0.0765 0.1951 0.3483; 0.4442 0.5539 0.3439; 0.5419 0.0264 0.3391; 0.0986 0.8355 0.3260; 0.8616 0.5383 0.2910; 0.3987 0.3185 0.2771; 0.8686 0.1465 0.2686; 0.3520 0.8210 0.2515", "Zr": "0.7128 0.2159 0.7198; 0.7361 0.7421 0.7167; 0.2518 0.4788 0.6682; 0.2681 0.0002 0.6553; 0.7284 0.7284 0.5996; 0.7304 0.2647 0.5912; 0.2620 0.9906 0.5371; 0.2649 0.5204 0.5298; 0.7315 0.2457 0.4727; 0.7295 0.7818 0.4675; 0.2678 0.5033 0.4127; 0.2684 0.0439 0.4011; 0.7485 0.7667 0.3537; 0.7228 0.3147 0.3327; 0.2494 0.0533 0.2870; 0.2401 0.5937 0.2848"}}, "notes_on_the_results": {"doubts": ["The bare film that its change counts from is only metastable, 0.24 J/m² over one that has left the phase, in r²SCAN+rVV10."]}, "run_times": ["a crystal's r²SCAN+rVV10 relaxation in VASP, with steps from PET-MAD, 2 runs (12 atoms): 274 to 1,361 s each on 16 vCPUs (AMD EPYC).", "a search of the faces with the learned potential PET-MAD, 6 runs (48 to 51 atoms): 233 to 697 s each on 16 vCPUs (AMD EPYC, Intel Xeon).", "a film's r²SCAN+rVV10 relaxation in VASP, with steps from PET-MAD, 11 runs (48 to 51 atoms): 327 to 2,246 s each on 16 vCPUs (AMD EPYC, Intel Xeon).", "relaxations with the learned potential PET-MAD, 7 runs (48 to 51 atoms): 39 to 98 s each on 8 vCPUs (AMD EPYC, Intel Xeon).", "a film's single points in VASP, in r²SCAN+rVV10, r²SCAN, PBEsol and the LDA, with Bader's charges by critic2, 2 runs (48 to 51 atoms): 706 to 730 s each on 16 vCPUs (AMD EPYC).", "a film's one-shot HSE06 single point in VASP, after one in r²SCAN+rVV10, 2 runs (48 to 51 atoms): 749 to 880 s each on 16 vCPUs (AMD EPYC).", "a film's HSE06 single point in VASP, after one in r²SCAN+rVV10, 2 runs (48 to 51 atoms): 4,780 to 4,817 s each on 32 vCPUs (Intel Xeon).", "a crystal's single points in VASP, in r²SCAN+rVV10, r²SCAN, PBEsol and the LDA, with Bader's charges by critic2 (12 atoms): 180 s on 8 vCPUs (AMD EPYC).", "a crystal's one-shot HSE06 single point in VASP, after one in r²SCAN+rVV10, 3 runs (12 atoms): 143 to 197 s each on 8 vCPUs (AMD EPYC, Intel Xeon).", "a crystal's HSE06 single point in VASP, after one in r²SCAN+rVV10, 3 runs (12 atoms): 1,148 to 1,358 s each on 32 vCPUs (AMD EPYC).", "a crystal's single points in VASP, in r²SCAN+rVV10, r²SCAN, PBEsol and the LDA, with Bader's charges by critic2, 2 runs (12 atoms): 179 to 240 s each on 16 vCPUs (AMD EPYC).", "a molecule's r²SCAN+rVV10 relaxation in VASP, and its single points in the other functionals (3 atoms): 457 s on 16 vCPUs (AMD EPYC)."]}